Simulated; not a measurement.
{"formula": "Er7IrI12", "space_group": "R-3", "property": "orbital make-up of the electronic states", "method": {"name": "r²SCAN+rVV10, with Löwdin's projections of the states", "program": "our DFT code", "known_error": "In our tests on 61 crystals, our DFT code and VASP agreed within 0.05 eV on a centre and 1 point on a share nine times in ten, but another choice of orbitals often changes a share by 10 to 60% of itself, and typically moves a centre by 0.1 eV, or by 0.3 for an early metal's d and 0.7 for a metal's p."}, "notes": ["Our DFT code projects the states on free atoms' orbitals, made orthogonal by Löwdin's method, and our own script averages over energy, so counts and shares are approximate.", "A shell's centre is the mean energy of the middle 80% of its filled states, over all its element's atoms, and its marks are the means around their 10% and 90% points. Its count includes its share of the bonds, so a formally empty shell has one too.", "Energies are from the valence-band top, and states are counted down to −12 eV, or −17 for Er 5d and I 5p. A shell may have gaps between its marks, so its centre is a mean and needn't be a level. Weight in a distant band can pull a mark far out, and the centre too.", "The shares of the highest filled and the lowest empty state are means over any states that are degenerate with them. Those within 0.3 eV can differ, since a flatter band nearby can outweigh that state.", "The rest of the states lies in shells that aren't named, such as most elements' outer s, or in no orbital, as between the atoms. Most metals' empty p shells aren't projected on, so their neighbours' counts and shares take in part of that weight.", "The d shell of Er is wide enough to take in part of the neighbours' states, so its weight in the filled states can be too high.", "These states are calculated without spin–orbit coupling, which would split I 5p and Ir 5d.", "The remaining notes are on the crystal's structure and ground state.", "Er is calculated as trivalent, with its 4f electrons held in the core, so their moment and levels are left out. Its PAW file is pslibrary's, regenerated with an added f projector that was set by agreement with VASP.", "The ground state's values with spin–orbit coupling are our DFT code's without it, plus the changes that VASP finds in r²SCAN, since our DFT code can't add it with our PAW files that hold 4f electrons in the core."], "caution": "The crystal's structure or ground state is in some doubt; see the notes after the results.", "values": {"filled_shells": {"Er 5d": {"electrons_per_atom": 2.0, "centre_eV": null, "lower_mark_eV": null, "upper_mark_eV": -0.1}, "Ir 5d": {"electrons_per_atom": 7.7, "centre_eV": -2.96, "lower_mark_eV": -3.4, "upper_mark_eV": -2.8}, "I 5p": {"electrons_per_atom": 5.3, "centre_eV": -4.4, "lower_mark_eV": -5.7, "upper_mark_eV": -3.2}}, "shares_within_0.3_eV_of_the_valence_band_top_percent": {"Er 5d": 67, "I 5p": 11, "the rest": 22}, "shares_within_0.3_eV_of_the_conduction_band_bottom_percent": {"Er 5d": 79, "I 5p": 12, "Ir 5d": 2, "the rest": 8}, "shares_of_the_highest_filled_state_percent": {"Er 5d": 66, "I 5p": 13, "the rest": 22}, "shares_of_the_lowest_empty_state_percent": {"Er 5d": 79, "I 5p": 13, "the rest": 8}}, "structure": {"cell": {"a": 15.31, "c": 10.658}, "sites": [["Er", "3a", 0, 0, 0], ["Er", "18f", 0.0439, 0.1592, 0.3607], ["Ir", "3b", 0, 0, 0.5], ["I", "18f", 0.0159, 0.5872, 0.1586], ["I", "18f", 0.0505, 0.1801, 0.8402]], "relaxed_in": "r²SCAN+rVV10", "starting_structure": "a calculated one from the Materials Project"}, "ground_state": {"method": "r²SCAN+rVV10", "program": "our DFT code", "energy_above_hull_meV_per_atom": 0, "magnetic_order_without_4f_moments": "none"}, "notes_on_the_results": {"notes": ["Part of Er 5d lies far down, among the s bands, which pull its lower mark down to −9.3 eV, and can pull its centre too, which comes out at −3.29 eV, so neither is given as a value.", "The remaining notes are on the crystal's structure and ground state.", "The ground state's band edges weren't searched for again with spin–orbit coupling, so its gap with that may be too wide.", "In r²SCAN+rVV10, a gap as narrow as this crystal's is often half the real one, or less."]}, "run_times": {"this_property": ["Our DFT code, r²SCAN+rVV10 single point with density of states (20 atoms, 4×4×4 k-mesh, 7×7×7 k-mesh for the density of states): 60 s on 16 vCPUs (AMD EPYC)."]}}